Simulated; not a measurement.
{"formula": "LaYCu2As4", "space_group": "P4mm", "property": "relaxed structure and formation energy", "method": {"name": "r²SCAN", "program": "dft", "known_error": "On compounds other than oxides and halides in our tests, it missed measured formation enthalpies by 0.06 eV per atom and volumes by 1.6% on average. Its competing phases and elements may have used any of our builds. Put on one zero, their energies agreed within 0.13 meV per atom in nine of ten, but about one magnetic run in fifty ended in another state."}, "notes": ["A learned potential took the relaxation's first steps, and DFT finished it. No distortion of lower symmetry was looked for, except any that an order of spins or orbitals brings, so the crystal may be unstable against one.", "The hull is built from a list of measured and predicted phases of these elements, in the same method. Most of those were relaxed by a learned potential and then loosely by DFT, which in a few left the potential's cell as it was.", "In our tests the cohesive energies of 22 transition metals missed by 0.4 eV per atom on average, and a compound carries its elements' errors in proportion.", "The states at the Fermi level are averaged over about 0.1 eV.", "A label such as As1 counts that element's sites, in the structure's order.", "Our list of phases has no other structure of this formula, so none was compared."], "structure": {"cell": {"a": 3.945, "c": 10.17}, "sites": [["La", "1a", 0, 0, 0], ["Y", "1b", 0.5, 0.5, 0.4756], ["Cu", "2c", 0.5, 0, 0.7286], ["As", "1a", 0, 0, 0.5787], ["As", "1b", 0.5, 0.5, 0.8768], ["As", "2c", 0.5, 0, 0.2467]], "relaxed_in": "r²SCAN", "before_relaxation": {"source": "a calculated one from the Open Quantum Materials Database", "space_group": "P4mm", "cell": {"a": 3.962, "c": 10.126}, "sites": [["La", "1a", 0, 0, 0], ["Y", "1b", 0.5, 0.5, 0.4774], ["Cu", "2c", 0.5, 0, 0.7299], ["As", "1a", 0, 0, 0.577], ["As", "1b", 0.5, 0.5, 0.8812], ["As", "2c", 0.5, 0, 0.2472]]}}, "values": {"formation_energy_eV_per_atom": -0.956, "energy_above_hull_meV_per_atom": 7, "cohesive_energy_eV_per_atom": 4.37, "band_gap_eV": 0.0, "states_at_fermi_level_per_eV_per_atom": 0.21, "unenhanced_sommerfeld_coefficient_mJ_per_K2_per_mol_of_atoms": 0.5, "density_g_per_cm3": 6.87, "volume_Å3_per_atom": 19.79, "magnetic_order": "none", "dimensions_of_bonding": 3, "is_polar": true, "nearest_neighbours_Å": {"Cu–As": 2.48, "As–As": 2.79, "Y–As": 2.98, "La–As": 3.06}, "neighbours": {"La": "8 As (4 at 3.06 and 4 at 3.19 Å), 4 Cu at 3.39 Å and 4 La at 3.95 Å", "Y": "8 As (4 at 2.98 and 4 at 3.05 Å) and 4 Cu at 3.24 Å", "Cu": "4 As (2 at 2.48 and 2 at 2.49 Å), 4 Cu at 2.79 Å, 2 Y at 3.24 Å and 2 La at 3.39 Å [CuAs₄ tetrahedron, angles 105 to 112°]", "As1": "4 Cu at 2.49 Å and 4 Y at 2.98 Å", "As2": "4 Cu at 2.48 Å and 4 La at 3.06 Å", "As3": "4 As at 2.79 Å, 2 Y at 3.05 Å and 2 La at 3.19 Å"}, "shortest_distances_of_other_pairs_Å": {"Y–Y": 3.95}, "lowest_mixture_of_other_formulas": [{"formula": "LaCuAs2", "space_group": "Fmm2", "share_of_atoms": 0.5, "formation_energy_eV_per_atom": -0.994, "structure_is_by_analogy": true}, {"formula": "YCuAs2", "space_group": "P4/nmm", "share_of_atoms": 0.5, "formation_energy_eV_per_atom": -0.933, "structure_is_from": "the Materials Project"}], "energy_above_that_mixture_meV_per_atom": 7}, "notes_on_the_results": {"notes": ["Through its 8 As, La shares faces with 4 La, edges with 4 Y and 4 Cu, and corners with 4 La and 8 Cu. Through its 8 As, Y shares faces with 4 Y, edges with 4 La and 4 Cu, and corners with 4 Y and 8 Cu. Through its 4 As, Cu shares edges with 2 La, 2 Y and 4 Cu, and corners with 4 La, 4 Y and 4 Cu (Cu–As–Cu 105°).", "The formation energy is relative to double hcp La, hcp Y (ferromagnetic in r²SCAN, unlike the real metal; the moments lower that metal by about 40 meV per Y atom), fcc Cu and black As (not its usual form).", "No lower state came from starting with parallel spins.", "Its electrons could fill whole bands, but these overlap the next by at least 0.87 eV."]}, "run_times": {"relaxation_and_ground_state": ["The learned potential PET-MAD, first guess at the structure, which DFT may not use (8 atoms): 12 s on 4 vCPUs (AMD EPYC).", "r²SCAN single point, 5 runs (8 atoms): from 10 s (196 k-points, light settings) to 23 s (588 k-points) on 4 vCPUs (AMD EPYC), summing to 77 s.", "r²SCAN relaxation (8 atoms, 256 k-points, 5 steps): 21 s on 4 vCPUs (AMD EPYC).", "r²SCAN single point with band energies (8 atoms, 294 k-points, bands at 149 k-points): 27 s on 4 vCPUs (AMD EPYC).", "Together these used 9.1 vCPU-minutes."]}}